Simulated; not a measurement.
{"property": "how strain changes a point defect's energies", "host": "zinc-blende CdTe", "formula": "CdTe", "defect": "Cl on a site of Te paired with an interstitial H", "symbol": "Cl_Te–H_i", "method": "Plane-wave PAW DFT, in a supercell of 256 sites with one k-point away from Γ, Gaussian smearing of 0.01 eV and no symmetry, at 0 K and without vibrations, dispersion or spin–orbit coupling. Each charge starts from its own lowest site, structure and spin, which a search of many sites, rebonded shapes and random moves had found in r²SCAN and HSE06, without strain and with an older build. HSE06 relaxed the atoms to 0.005 eV/Å without strain, and to 0.01 at each strain of the series. DD-r²SCAN and r²SCAN each moved the atoms again, without strain. Each method has its own lattice and elastic constants, and its cutoff's middle is 510 eV in HSE06, 570 eV in DD-r²SCAN and 570 eV in r²SCAN. DD-r²SCAN is a dielectric-dependent global hybrid on r²SCAN, whose 13.3% of exact exchange is the inverse of r²SCAN's optical permittivity. Each relaxed cell was searched for lower electronic states. A strained one starts from the unstrained structure and magnetic order, so another form may come lower under strain. Dipoles come from the stress less the perfect supercell's, averaged over the defect's own symmetry. Charged formation energies have Kumagai and Oba's correction, with r²SCAN's static permittivity and its slope in the strain. Their dipoles take the band edge's own slope, in place of the program's estimated offset.", "known_error": "Against measurements, and as a share of their mean size, HSE06 missed the volumes of 12 dopants in Si, Ge, GaAs and diamond by 20% on average, the pressure shifts of 16 levels in Si, Ge, GaAs and InP by 19%, and the traceless dipoles of 6 defects in Si and diamond by 26%, with every clear sign right. Most of those levels' shifts are largely the band's own. No other host was checked, and so no oxide or nitride.", "definitions": "Strain and stress are positive in tension. The conventional cell's a lies along x and its b in the plane of x and y, and tensors are listed as xx, yy, zz, yz, xz and xy. The elastic dipole is minus the formation energy's slope in the strain, with the atoms' chemical potentials fixed. The relaxation volume is that energy's slope in the pressure, where 1 Å³ is 6.24 meV/GPa. It's the crystal's change of volume at a fixed number of sites. An atom's listed neighbours are only its nearest, and may leave out bonds that are over about a tenth longer. A charged defect's values depend on where its electrons go, and have the Fermi level tied to the valence band's top unless they name the conduction band. Where a strain splits either edge, dipoles and slopes take its mean, while the series takes the highest valence state and the lowest conduction one. Under biaxial strain the crystal is a film on the named plane with a free face, and under uniaxial stress a bar along the named direction with free sides, both by linear elasticity. Planes or directions that are alike in HSE06 are listed apart where another method tells them apart. They may be alike only by chance. Otherwise that method's state has less symmetry, or a slight distortion was averaged away in HSE06, and then which of them is singled out is arbitrary. Slopes are for the printed orientation under each equivalent plane or direction. The series takes at each sign the one that lowers the energy most, as if the defect could turn. Each charge is oriented and turned by itself, so the difference of two charges' printed slopes needn't be a level's.", "notes": ["At the charge +2: In the search this pair lay above its separated parts at every Fermi level, so it isn't bound, and would last only while they can't move."], "host_crystal": {"space_group": "F-43m", "a_b_c_Å": {"HSE06": [6.564, 6.564, 6.564], "DD-r²SCAN": [6.542, 6.542, 6.542], "r²SCAN": [6.557, 6.557, 6.557]}, "volume_per_atom_Å3": {"HSE06": 35.35, "DD-r²SCAN": 34.99, "r²SCAN": 35.25}, "bulk_modulus_GPa": {"HSE06": 40, "DD-r²SCAN": 42, "r²SCAN": 40}, "elastic_constants_in_HSE06_GPa": {"C11": 52, "C12": 33, "C44": 20}, "band_gap_eV": {"HSE06": 1.5, "DD-r²SCAN": 1.83, "r²SCAN": 1.17}, "gap_under_pressure_meV_per_GPa": {"HSE06": 86.0, "DD-r²SCAN": 83.1, "r²SCAN": 79.6}, "dipole_to_add_per_unit_charge_for_the_conduction_band_in_HSE06_eV": [3.4, 3.4, 3.4, 0.0, 0.0, 0.0]}, "states": [{"charge": 2, "net_spin_μB": 0, "structure_in_HSE06": {"point_group_within_0.04_Å": "m", "in_words": "One Cl has 1 Cd at 2.54 Å and 1 Cd at 2.77 Å, and lies 0.33 Å from a site of Te, which in the perfect crystal has 4 neighbours at a mean 2.84 Å. One H lies between the sites, with 1 Te at 1.67 Å. The host's other largest moves are Cd by 0.88 Å, Cd by 0.46 Å, Cd by 0.45 Å and Te by 0.42 Å.", "nearest_atoms_Å": ["Cl -1.33 -1.33 -0.22", "H 1.33 1.33 0.22", "Te 2.28 2.28 -0.76", "Cd -0.11 -0.11 1.64", "Cd -3.00 -3.00 1.22", "Cd 0.64 -3.18 -2.42", "Cd -3.18 0.64 -2.42"]}, "Bader_charges_and_volumes_in_HSE06": "Cl -0.68 e and 37.5 Å³; H -0.24 e and 10.4 Å³; the perfect host's Cd +0.63 e and 24.9 Å³; the perfect host's Te -0.63 e and 45.7 Å³", "elastic_dipole_eV": {"HSE06": [8.4, 8.4, 8.3, -0.5, -0.5, 0.0], "DD-r²SCAN": [7.3, 7.3, 6.8, 0.2, -0.8, 0.2], "r²SCAN": [6.8, 6.8, 6.3, -0.7, 0.2, 0.2]}, "relaxation_volume_Å3": {"HSE06": 34.0, "DD-r²SCAN": 27.4, "r²SCAN": 26.5}, "relaxation_volume_with_the_Fermi_level_at_the_conduction_band_Å3": {"HSE06": 61.6, "DD-r²SCAN": 54.0, "r²SCAN": 52.0}, "slopes_of_the_formation_energy": {"meV_per_%_of_biaxial_strain": {"(0 0 1)": {"HSE06": -60, "DD-r²SCAN": -55, "r²SCAN": -52}, "(0 1 0), (1 0 0)": {"HSE06": -58, "DD-r²SCAN": -43, "r²SCAN": -40}}, "meV_per_%_of_strain_under_uniaxial_stress": {"[1 1 0], [1 -1 0]": {"HSE06": -30, "DD-r²SCAN": -27, "r²SCAN": -26}, "[1 0 -1]": {"HSE06": -34, "DD-r²SCAN": -29, "r²SCAN": -18}, "[0 1 1]": {"HSE06": -24, "DD-r²SCAN": -23, "r²SCAN": -13}, "[0 1 -1]": {"HSE06": -34, "DD-r²SCAN": -20, "r²SCAN": -27}, "[1 0 1]": {"HSE06": -24, "DD-r²SCAN": -14, "r²SCAN": -22}}}}, {"charge": 0, "net_spin_μB": 0, "structure_in_HSE06": {"point_group_within_0.04_Å": "mm2", "in_words": "One H lies between the sites, with 2 Cd at 1.89 Å. One Cl has 2 Cd at 2.61 Å and 1 H at 2.82 Å, and lies 0.93 Å from a site of Te, which in the perfect crystal has 4 neighbours at a mean 2.84 Å. The host's other largest moves are Cd by 0.49 Å, Cd by 0.49 Å, Te by 0.35 Å and Te by 0.35 Å.", "nearest_atoms_Å": ["Cl 0.00 1.41 0.00", "H 0.00 -1.41 0.00", "Cd -1.34 -1.40 1.34", "Cd 1.33 -1.40 -1.33", "Cd 1.70 2.40 1.71", "Cd -1.71 2.40 -1.70", "Te -3.05 0.35 3.05", "Te 3.05 0.35 -3.05"]}, "Bader_charges_and_volumes_in_HSE06": "H -0.39 e and 10.3 Å³; Cl -0.70 e and 34.2 Å³", "elastic_dipole_eV": {"HSE06": [-2.5, 1.4, -2.5, 0.0, 2.2, 0.0], "DD-r²SCAN": [-2.9, 0.8, -2.9, -0.4, 2.2, 0.4], "r²SCAN": [-2.9, 0.5, -2.9, -0.5, 2.1, 0.5]}, "relaxation_volume_Å3": {"HSE06": -4.7, "DD-r²SCAN": -6.3, "r²SCAN": -7.0}, "slopes_of_the_formation_energy": {"meV_per_%_of_biaxial_strain": {"(0 0 1), (1 0 0)": {"HSE06": -21, "DD-r²SCAN": -18, "r²SCAN": -15}, "(0 1 0)": {"HSE06": 67, "DD-r²SCAN": 68, "r²SCAN": 65}}, "meV_per_%_of_strain_under_uniaxial_stress": {"[1 1 0], [0 1 -1]": {"HSE06": -11, "DD-r²SCAN": -13, "r²SCAN": -13}, "[1 -1 0], [0 1 1]": {"HSE06": -11, "DD-r²SCAN": -5, "r²SCAN": -2}, "[1 0 -1]": {"HSE06": 56, "DD-r²SCAN": 56, "r²SCAN": 53}, "[1 0 1]": {"HSE06": 11, "DD-r²SCAN": 12, "r²SCAN": 12}}}}], "levels": [{"transition": "(+2/0)", "above_the_valence_band_eV": {"HSE06": 0.62, "DD-r²SCAN": 0.61, "r²SCAN": 0.27}, "growth_of_its_distance_from_the_valence_band_meV_per_GPa": {"HSE06": -121, "DD-r²SCAN": -105, "r²SCAN": -104}, "growth_of_its_distance_from_the_conduction_band_meV_per_GPa": {"HSE06": 207, "DD-r²SCAN": 188, "r²SCAN": 184}}], "agreement_of_the_methods": "Each of the defect's volumes and slopes has 3 methods. Of the 18 that aren't close to zero, they agree on every sign, and their range is a median 21% of the largest size. They agree on the order of the charges' volumes.", "series_in_HSE06": {"hydrostatic_pressure": {"volume_change_%": [-1.5, 0.0, 1.5], "pressure_GPa": [0.61, 0.0, -0.57], "band_gap_eV": [1.553, 1.501, 1.45], "charge_+2": {"change_in_formation_energy_meV": [121, 0, -133], "the_same_at_the_conduction_band_meV": [224, 0, -236], "mean_distance_from_Cl_to_its_2_nearest_Cd_Å": [2.691, 2.657, 2.639], "mean_distance_from_H_to_its_1_nearest_Te_Å": [1.666, 1.666, 1.666]}, "charge_0": {"change_in_formation_energy_meV": [-20, 0, 15], "mean_distance_from_H_to_its_2_nearest_Cd_Å": [1.876, 1.887, 1.898], "mean_distance_from_Cl_to_its_2_nearest_Cd_Å": [2.601, 2.608, 2.615]}, "(+2/0)_above_the_valence_band_eV": [0.548, 0.618, 0.693]}, "biaxial_strain_on_(0 0 1)_unless_another_is_named": {"strain_%": [-2.0, -1.0, 0.0, 1.0, 2.0], "stress_GPa": [-0.88, -0.43, 0.0, 0.41, 0.79], "volume_change_per_unit_strain": 0.7, "band_gap_eV": [1.487, 1.497, 1.501, 1.428, 1.357], "rise_of_the_valence_top_beyond_its_mean_slope_meV": [56, 27, 0, 48, 92], "what_spin–orbit_coupling_would_add_to_that_rise_meV": [2, 1, 0, -23, -42], "charge_+2": {"plane": ["(0 1 0)", "(0 1 0)", null, "(0 0 1)", "(0 0 1)"], "change_in_formation_energy_meV": [198, 105, 0, 32, 47], "the_same_at_the_conduction_band_meV": [169, 96, 0, -114, -242], "mean_distance_from_Cl_to_its_2_nearest_Cd_Å": [2.711, 2.677, 2.657, 2.658, 2.656], "mean_distance_from_H_to_its_1_nearest_Te_Å": [1.668, 1.666, 1.666, 1.666, 1.666]}, "charge_0": {"plane": ["(0 1 0)", "(0 1 0)", null, "(0 0 1)", "(0 0 1)"], "change_in_formation_energy_meV": [-148, -70, 0, -22, -44], "mean_distance_from_H_to_its_2_nearest_Cd_Å": [1.87, 1.878, 1.887, 1.89, 1.893], "mean_distance_from_Cl_to_its_2_nearest_Cd_Å": [2.58, 2.595, 2.608, 2.608, 2.605]}, "(+2/0)_above_the_valence_band_eV": [0.446, 0.531, 0.618, 0.591, 0.573]}, "uniaxial_stress_along_[1 1 0]_unless_another_is_named": {"strain_%": [-1.0, 0.0, 1.0], "stress_GPa": [-0.42, 0.0, 0.41], "volume_change_per_unit_strain": 0.35, "band_gap_eV": [1.472, 1.501, 1.465], "rise_of_the_valence_top_beyond_its_mean_slope_meV": [40, 0, 24], "what_spin–orbit_coupling_would_add_to_that_rise_meV": [-18, 0, -5], "charge_+2": {"direction": ["[0 1 1]", null, "[1 0 -1]"], "change_in_formation_energy_meV": [99, 0, 7], "the_same_at_the_conduction_band_meV": [40, 0, -66], "mean_distance_from_Cl_to_its_2_nearest_Cd_Å": [2.7, 2.657, 2.658], "mean_distance_from_H_to_its_1_nearest_Te_Å": [1.666, 1.666, 1.666]}, "charge_0": {"direction": ["[1 0 -1]", null, "[1 1 0]"], "change_in_formation_energy_meV": [-57, 0, -17], "mean_distance_from_H_to_its_2_nearest_Cd_Å": [1.88, 1.887, 1.889], "mean_distance_from_Cl_to_its_2_nearest_Cd_Å": [2.603, 2.608, 2.622]}, "(+2/0)_above_the_valence_band_eV": [0.54, 0.618, 0.606]}}, "run_times": ["HSE06 relaxation and search for lower states of the perfect supercell, in the DFT code (256 atoms): 231 s on one H200.", "HSE06 relaxation and search for lower states, in the DFT code, 2 runs (257 atoms): 281 to 350 s each on one H100.", "HSE06 relaxations and searches for lower states under strain of the perfect supercell, in the DFT code, 5 runs (256 atoms): 427 to 849 s each on one H200.", "HSE06 relaxations and searches for lower states under strain of the perfect supercell, in the DFT code (256 atoms): 536 s on one H100.", "HSE06 relaxations and searches for lower states under strain, in the DFT code, 2 runs (257 atoms): 2,122 to 2,175 s each on one H100.", "DD-r²SCAN relaxation and search for lower states of the perfect supercell, in the DFT code (256 atoms): 334 s on one H200.", "DD-r²SCAN relaxation and search for lower states, in the DFT code, 2 runs (257 atoms): 439 to 448 s each on one H100.", "r²SCAN relaxation and search for lower states of the perfect supercell, in the DFT code (256 atoms): 602 s on 32 vCPUs (AMD EPYC).", "r²SCAN relaxation and search for lower states, in the DFT code, 2 runs (257 atoms): 1,907 to 1,925 s each on 32 vCPUs (Intel Xeon 6975P-C)."]}